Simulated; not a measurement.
{"step": "Ti(N(CH3)2)Cl* → TiCl* + N(CH3)2*", "face": "C54-TiSi₂(131)", "about": "Part of a network of reactions for the thermal atomic layer deposition of TiSi2 on itself. The slab was cut from the crystal at rev-vdW-DF2's lattice (a = 4.805, b = 8.267, c = 8.541 Å), and is 7.5 Å thick, with its lowest 50% of atoms held and Si and Ti outermost. In rev-vdW-DF2 its surface energy is 10% above that of the lowest face that was tried, (111), at chemical potentials midway between those of the film's equilibria with its two neighbouring solids. In rev-vdW-DF2's tests of this slab with Cl, CO and an adatom, a finer k-mesh than the energies' moved an energy of adsorption by up to 0.01 eV (0.8%), a wider cell (where the site was the same) by 0.008 eV (0.5%), and more held layers by 0.01 eV (0.7%), where the percentages are of those energies' mean size. By rev-vdW-DF2's static energies this ending would take up more Si even at the film's Si-poor limit, so a lone fragment here binds to a face that would probably be partly covered. The film is taken to be this form of the crystal, though it may grow in another, or be amorphous.", "method": "Plane-wave PAW DFT in our DFT code. rev-vdW-DF2 made the structures and vibrations, from starts that learned potentials proposed, and r²SCAN+rVV10, optB88-vdW and RPBE are single points on those structures. optB88-vdW is close kin to rev-vdW-DF2, so their agreement shows little, and RPBE has no dispersion, so it binds large fragments too weakly. A star marks what is adsorbed. Each fragment is alone in its cell on a clean face, where a film that grows is crowded and rough. Energies are electronic, with no zero-point energy unless they say so. The slab is Ti24Si48, with its lowest 36 atoms held, in a cell of 1.11 nm² by 25 Å, with a dipole correction. Its k-mesh is 2×2 shifted for structures and 3×3 shifted for energies, which are extrapolated from a Gaussian smearing of 0.2 eV. Each energy had a search for lower electronic states. rev-vdW-DF2's also tested for a magnet, and the other methods have spin only where it found one. Wavenumbers are with the slab held still, so by the reduced mass the stretch of a bond to one of its atoms is too low, by up to about half where that atom is much the lighter. Reactants and products are each at their lowest found, and apart, from runs that aren't among those timed here. Atoms count as bonded within 1.22 times the sum of their covalent radii plus 0.1 Å, and hollows of different stacking aren't told apart.", "search": "The learned potential PET-MAD began 18 scans and 40 guesses with the bonds half made, and refined the lowest, which it also tried at 24 other places. Another learned potential climbed from 32 copies of the lowest tops. DFT tried 3 of the lowest paths, and a lower one may exist. Moves between sites and conformers are taken to be faster than the step. One calculator jumped between all these structures, which is the likely cause of any warning on its trajectory's energy.", "known_errors": ["Against 15 barriers of small molecules on Ru, Rh, Ir and NiAl, derived from measurements (three are those of functionals that match molecular beams, one of them RPBE), the mean absolute error was 0.41 eV (46% of the mean size) in rev-vdW-DF2, 0.50 (55%) in r²SCAN+rVV10, 0.35 (39%) in optB88-vdW and 0.16 (18%) in RPBE. On average rev-vdW-DF2 put the 7 from the gas 0.56 eV (77%) too low, the 5 splittings on the surface 0.29 eV (31%) too low and the 3 recombinations 0.28 eV (22%) too high. In rev-vdW-DF2, 29 differences between them of over 0.2 eV (0.87 on average) were 58% off, and 86% had the right sign. So rev-vdW-DF2 missed our pass mark (0.2 eV and 25%, with differences under 50% off and 85% right in sign). RPBE met it. Trends between faces are barely tested. No measured case had a halogen, a precursor or a large ligand, or was on Mo or a silicide.", "In all 26 whole reactions that were checked against tabulated enthalpies (of metal halides, carbonyls and RuO₄), all four methods put the way from the gaseous precursor to the film too far uphill, by a mean 1.6 to 1.9 eV a molecule (47% to 57% of the mean size). Their spread doesn't show this error, and how it's shared among the steps is unknown.", "A random 162 steps were searched again on PET-MAD alone, about three times as hard and from another seed. In rev-vdW-DF2 its top was over 0.1 eV lower (about 14% of a typical barrier) in 24, and that much higher in 11. Only 10 of the lower ones were converged saddles that lead to the products, and those were at most 0.5 eV lower.", "As a test of the program alone, VASP made r²SCAN+rVV10 single points on the same structures for 1099 steps of smaller fragments without spin. Its barriers differed from our DFT code's by a mean 0.004 eV (0.6% of their mean size), and by at most 0.03."], "outcome": "The top is a saddle that was converged on DFT's forces, with a negative curvature along its mode. DFT relaxations from its two sides gave the structures before and after it. Those could stop at 0.05 eV/Å, so either may be a shelf and no true minimum.", "top_above_the_reactants_eV": {"rev-vdW-DF2": 1.37, "r²SCAN+rVV10": 1.45, "optB88-vdW": 1.36, "RPBE": 1.21, "range": "0.24 eV, 18% of their mean size (0.09 eV without RPBE)"}, "reaction_energy_eV": {"rev-vdW-DF2": 1.06, "r²SCAN+rVV10": 1.19, "optB88-vdW": 1.07, "RPBE": 0.94, "range": "0.25 eV, 23% of their mean size (0.13 eV without RPBE)", "signs": "agree"}, "rates": {"about": "By transition-state theory, at kT/h over the highest in free energy of the top and the two sides, with no tunnelling, diffusion or count of equivalent paths. Where two fragments meet, a constant is per site, and is to be multiplied by both coverages. The adsorbate's atoms vibrate harmonically on a rigid slab, with imaginary modes and those under 50 cm⁻¹ raised to that, which understates the entropy of what is loosely bound.", "°C": [200, 300, 400], "forward": {"rev-vdW-DF2_zero_point_change_to_the_top_eV": -0.02, "rev-vdW-DF2_prefactor_over_the_top_at_300_°C_per_s": "6.0e+12", "log10_rate_constant_per_s": {"rev-vdW-DF2": [-1.6, 0.9, 2.7], "r²SCAN+rVV10": [-2.5, 0.2, 2.1], "optB88-vdW": [-1.5, 1.0, 2.8], "RPBE": [0.1, 2.3, 3.9], "range": [2.6, 2.1, 1.8], "range_without_RPBE": [1.0, 0.8, 0.7]}}, "backward": {"rev-vdW-DF2_zero_point_change_to_the_top_eV": 0.0, "rev-vdW-DF2_prefactor_over_the_top_at_300_°C_per_s": "9.1e+11", "log10_rate_constant_per_s": {"rev-vdW-DF2": [8.8, 9.3, 9.7], "r²SCAN+rVV10": [9.2, 9.7, 10.0], "optB88-vdW": [8.9, 9.4, 9.8], "RPBE": [9.1, 9.6, 9.9], "range": [0.4, 0.4, 0.3], "range_without_RPBE": [0.4, 0.4, 0.3]}}}, "in_rev-vdW-DF2": {"apart": {"Ti(N(CH3)2)Cl*": "Ti to 3 Si and 2 Ti; N to 1 Ti; Cl to 1 Ti", "TiCl*": "Ti to 4 Si and 2 Ti; Cl to 1 Ti", "N(CH3)2*": "N to 1 Ti"}, "along_the_path": {"before": {"eV_against_the_top_on_the_structures_mesh": -0.59, "parting_Ti1–N6_Å": 2.09, "bonded": "Ti to 3 Si and 2 Ti; N to 1 Ti; C to 1 Ti"}, "top": {"eV_against_the_top_on_the_structures_mesh": 0.0, "parting_Ti1–N6_Å": 3.32, "bonded": "Ti to 4 Si and 1 Ti; N to 1 Ti; C to 1 Ti"}, "after": {"eV_against_the_top_on_the_structures_mesh": -0.01, "parting_Ti1–N6_Å": 3.59, "bonded": "Ti to 3 Si and 1 Ti; N to 1 Ti; C to 1 Ti"}}, "at_the_top": {"bonds_to_the_slab_Å": {"Ti1–Si(s)": [2.43, 2.57, 2.58, 2.99], "Ti1–Ti(s)": [2.87], "N6–Ti(s)": [1.91], "C7–Ti(s)": [2.59]}, "own_bonds_Å": {"C2–N6": 1.44, "N6–C7": 1.46, "Ti1–Cl11": 2.25}, "bader_charge_e": 0.22, "bader_charges_e": {"Ti1": 1.28, "C2": 0.35, "N6": -1.11, "C7": 0.28, "Cl11": -0.63}, "work_function_eV": {"clean": 4.38, "with_it": 4.61}, "d_band_centre_of_the_bonded_atoms_when_clean_eV": 1.09, "largest_move_of_a_slab_atom_Å": 0.43, "wavenumbers_cm-1": "41 54 75 84 109 121 158 169 185 192 270 296 314 421 488 888 1037 1042 1091 1150 1225 1366 1379 1404 1408 1426 1460 2782 2870 2897 2929 2939 2972", "structure_Å": "Ti1 0.00 0.00 1.22; C2 2.50 -2.28 2.86; H3 3.17 -3.07 3.26; H4 2.06 -1.73 3.71; H5 3.10 -1.58 2.27; N6 1.47 -2.86 2.03; C7 0.60 -3.78 2.76; H8 1.17 -4.56 3.28; H9 -0.04 -3.24 3.48; H10 -0.09 -4.30 2.05; Cl11 -0.32 -0.05 3.45; Ti(s) -2.15 0.18 -0.66; Si(s) 0.36 -1.13 -0.90; Si(s) -1.69 -2.21 0.14; Si(s) 2.13 0.86 0.03; Si(s) -0.73 2.16 0.03; Ti(s) 0.94 -3.29 0.24"}}, "doubts": ["Some of these results are doubtful; see the notes after them."], "notes_on_the_results": {"doubts": ["On a rigid slab the saddle has no imaginary mode, so its lowest one is left out of the rates."]}, "run_times": ["a search for a fragment's poses with the learned potential PET-MAD (83 atoms): 595 s on 16 vCPUs (AMD EPYC).", "a search for a step's saddles with the learned potential PET-MAD (83 atoms): 2,095 s on 16 vCPUs (AMD EPYC).", "rev-vdW-DF2 search for a saddle and its ends in our DFT code, with the learned potential PET-MAD choosing the steps, 2 runs (83 atoms): 496 to 1,143 s each on 16 vCPUs (Intel Xeon).", "rev-vdW-DF2 relaxation of a slab in our DFT code (72 atoms): 31 s on 16 vCPUs (AMD EPYC).", "rev-vdW-DF2 single point on a slab in our DFT code, with a search for lower electronic states, 3 runs (72 to 83 atoms): 14 to 397 s each on 16 vCPUs (AMD EPYC, Intel Xeon).", "r²SCAN+rVV10 single point on a slab in our DFT code, with a search for lower electronic states, 2 runs (72 to 83 atoms): 104 to 127 s each on 16 vCPUs (AMD EPYC).", "optB88-vdW single point on a slab in our DFT code, with a search for lower electronic states, 2 runs (72 to 83 atoms): 31 to 88 s each on 16 vCPUs (AMD EPYC, Intel Xeon).", "RPBE single point on a slab in our DFT code, with a search for lower electronic states, 2 runs (72 to 83 atoms): 29 to 40 s each on 16 vCPUs (AMD EPYC, Intel Xeon).", "searches for saddles and their ends with a learned potential, and not DFT (83 atoms): 70 s on one shared H100.", "rev-vdW-DF2 force constants of an adsorbate by finite differences in our DFT code, 2 runs (83 atoms): 601 to 688 s each on 16 vCPUs (AMD EPYC, Intel Xeon)."]}